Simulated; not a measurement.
{"series": "H in the O vacancy + H on a nearby anion → the vacancy + H₂, in a cell of charge +2, at the vacancy that O122 leaves in a stack of amorphous Al₂O₃ on amorphous InGa₃Zn₂O₈, and in stacks made from the same glass, by the channel's share of In among In and Ga", "what_changes": "the channel's share of In among In and Ga, and with it the glass's own bonds and built-in field, as it rearranged when its cations were replaced. So a change between members is partly an accident of this small cell, and needn't have the sign of the mean over a film", "about": "These values are gathered from the members' own records, and the series may have further members that aren't given here. A pair of members is compared in the methods that have both. The methods disagree on it if two put it in opposite orders, each by more than any stated margin, and it's otherwise too close to tell if one is within that margin. Signs are counted likewise. A percentage is null where the mean size is within the margin. Agreement between methods doesn't show that they're right.", "quantities": [{"quantity": "the barrier from the start, in eV", "methods_and_checks": ["Plane-wave PAW DFT, with waves that fade out about a cutoff of 510 eV and end at 561, the one k-point (¼, ¼, ¼) and 0.01 eV of Gaussian smearing. A learned potential proposed each route, and r²SCAN and HSE06 each relaxed its ends and its elastic band, unless a member's note says otherwise. The other hybrids are single points on HSE06's path, and the other functionals on r²SCAN's. Each member has its own lowest route, so the partner atoms can differ, as well as what the series changes. A route has a start and an end. Each is this route's own local minimum, with the reactants or the products side by side, and their lowest form can lie well under it. Against 10 measured activation energies of H₂'s reaction with dangling bonds and of the H's loss, with zero-point terms, HSE06 was 0.35 eV off on average (16% of their size). That missed our marks, but beat predicting no change between like cases. The others' mean misses were: HISS 0.36 eV (17%), r²SCAN 0.39 eV (18%). At the Si and Ge of a channel, its barriers counted from H₂ in the gas were on average 0.33 eV too low (21%), and its energies to free an H atom 0.48 eV too high (18%). Some of the measured barriers count from H₂ dissolved in the oxide, which could move that first error by 0.1 eV (6%) either way. Those are all in Si, SiGe, SiC or SiO₂, and no other material's, passivant's or step's energy was checked."], "members": [{"member": "25%: a vacancy of O, with amorphous InGa₃Zn₂O₈", "HSE06": 1.73, "HISS": 1.84, "r²SCAN": 1.62}, {"member": "50%: a vacancy of O, with amorphous InGaZnO₄", "HSE06": 1.55, "HISS": 1.72, "r²SCAN": 1.42}, {"member": "75%: a vacancy of O, with amorphous In₃GaZn₂O₈", "note": "In r²SCAN another route's start, with the reactants placed otherwise, lies 0.43 eV under this one's, so the barrier from there is that much higher.", "HSE06": 0.93, "HISS": 1.0, "r²SCAN": 0.82}], "agreement": {"margin": 0.05, "all methods": {"on_each_member's_sign": {"agree": 3, "disagree": 0}, "on_each_pair's_order": {"agree": 3, "disagree": 0}}, "HISS against HSE06": {"on_each_member's_sign": {"agree": 3, "disagree": 0}, "on_each_pair's_order": {"agree": 3, "disagree": 0}, "mean_difference": 0.117, "mean_absolute_difference_as_percent_of_the_mean_size": 8.3, "mean_absolute_difference_in_changes_between_members_as_percent_of_their_mean_size": 12.5}, "r²SCAN against HSE06": {"on_each_member's_sign": {"agree": 3, "disagree": 0}, "on_each_pair's_order": {"agree": 3, "disagree": 0}, "mean_difference": -0.117, "mean_absolute_difference_as_percent_of_the_mean_size": 8.3, "mean_absolute_difference_in_changes_between_members_as_percent_of_their_mean_size": 2.5}}}, {"quantity": "the reverse barrier, in eV", "methods_and_checks": ["Plane-wave PAW DFT, with waves that fade out about a cutoff of 510 eV and end at 561, the one k-point (¼, ¼, ¼) and 0.01 eV of Gaussian smearing. A learned potential proposed each route, and r²SCAN and HSE06 each relaxed its ends and its elastic band, unless a member's note says otherwise. The other hybrids are single points on HSE06's path, and the other functionals on r²SCAN's. Each member has its own lowest route, so the partner atoms can differ, as well as what the series changes. A route has a start and an end. Each is this route's own local minimum, with the reactants or the products side by side, and their lowest form can lie well under it. Against 10 measured activation energies of H₂'s reaction with dangling bonds and of the H's loss, with zero-point terms, HSE06 was 0.35 eV off on average (16% of their size). That missed our marks, but beat predicting no change between like cases. The others' mean misses were: HISS 0.36 eV (17%), r²SCAN 0.39 eV (18%). At the Si and Ge of a channel, its barriers counted from H₂ in the gas were on average 0.33 eV too low (21%), and its energies to free an H atom 0.48 eV too high (18%). Some of the measured barriers count from H₂ dissolved in the oxide, which could move that first error by 0.1 eV (6%) either way. Those are all in Si, SiGe, SiC or SiO₂, and no other material's, passivant's or step's energy was checked."], "members": [{"member": "25%: a vacancy of O, with amorphous InGa₃Zn₂O₈", "HSE06": 0.55, "HISS": 0.63, "r²SCAN": 0.56}, {"member": "50%: a vacancy of O, with amorphous InGaZnO₄", "HSE06": 0.42, "HISS": 0.49, "r²SCAN": 0.42}, {"member": "75%: a vacancy of O, with amorphous In₃GaZn₂O₈", "note": "In r²SCAN another route's start, with the reactants placed otherwise, lies 0.43 eV under this one's, so the barrier from there is that much higher.", "HSE06": 0.19, "HISS": 0.25, "r²SCAN": 0.14}], "agreement": {"margin": 0.05, "all methods": {"on_each_member's_sign": {"agree": 3, "disagree": 0}, "on_each_pair's_order": {"agree": 3, "disagree": 0}}, "HISS against HSE06": {"on_each_member's_sign": {"agree": 3, "disagree": 0}, "on_each_pair's_order": {"agree": 3, "disagree": 0}, "mean_difference": 0.07, "mean_absolute_difference_as_percent_of_the_mean_size": 18.1, "mean_absolute_difference_in_changes_between_members_as_percent_of_their_mean_size": 5.6}, "r²SCAN against HSE06": {"on_each_member's_sign": {"agree": 3, "disagree": 0}, "on_each_pair's_order": {"agree": 3, "disagree": 0}, "mean_difference": -0.0133, "mean_absolute_difference_as_percent_of_the_mean_size": 5.2, "mean_absolute_difference_in_changes_between_members_as_percent_of_their_mean_size": 16.7}}}, {"quantity": "the reaction energy, in eV", "methods_and_checks": ["Plane-wave PAW DFT, with waves that fade out about a cutoff of 510 eV and end at 561, the one k-point (¼, ¼, ¼) and 0.01 eV of Gaussian smearing. A learned potential proposed each route, and r²SCAN and HSE06 each relaxed its ends and its elastic band, unless a member's note says otherwise. The other hybrids are single points on HSE06's path, and the other functionals on r²SCAN's. Each member has its own lowest route, so the partner atoms can differ, as well as what the series changes. A route has a start and an end. Each is this route's own local minimum, with the reactants or the products side by side, and their lowest form can lie well under it. Against 10 measured activation energies of H₂'s reaction with dangling bonds and of the H's loss, with zero-point terms, HSE06 was 0.35 eV off on average (16% of their size). That missed our marks, but beat predicting no change between like cases. The others' mean misses were: HISS 0.36 eV (17%), r²SCAN 0.39 eV (18%). At the Si and Ge of a channel, its barriers counted from H₂ in the gas were on average 0.33 eV too low (21%), and its energies to free an H atom 0.48 eV too high (18%). Some of the measured barriers count from H₂ dissolved in the oxide, which could move that first error by 0.1 eV (6%) either way. Those are all in Si, SiGe, SiC or SiO₂, and no other material's, passivant's or step's energy was checked."], "members": [{"member": "25%: a vacancy of O, with amorphous InGa₃Zn₂O₈", "HSE06": 1.17, "HISS": 1.21, "r²SCAN": 1.05}, {"member": "50%: a vacancy of O, with amorphous InGaZnO₄", "HSE06": 1.13, "HISS": 1.22, "r²SCAN": 0.99}, {"member": "75%: a vacancy of O, with amorphous In₃GaZn₂O₈", "note": "In r²SCAN another route's start, with the reactants placed otherwise, lies 0.43 eV under this one's, so the barrier from there is that much higher.", "HSE06": 0.74, "HISS": 0.75, "r²SCAN": 0.68}], "agreement": {"margin": 0.05, "all methods": {"on_each_member's_sign": {"agree": 3, "disagree": 0}, "on_each_pair's_order": {"agree": 2, "disagree": 0, "too_close_to_tell": 1}}, "HISS against HSE06": {"on_each_member's_sign": {"agree": 3, "disagree": 0}, "on_each_pair's_order": {"agree": 2, "disagree": 0, "too_close_to_tell": 1}, "mean_difference": 0.0467, "mean_absolute_difference_as_percent_of_the_mean_size": 4.6, "mean_absolute_difference_in_changes_between_members_as_percent_of_their_mean_size": 18.6}, "r²SCAN against HSE06": {"on_each_member's_sign": {"agree": 3, "disagree": 0}, "on_each_pair's_order": {"agree": 2, "disagree": 0, "too_close_to_tell": 1}, "mean_difference": -0.107, "mean_absolute_difference_as_percent_of_the_mean_size": 10.5, "mean_absolute_difference_in_changes_between_members_as_percent_of_their_mean_size": 18.6}}}]}